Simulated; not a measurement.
{"formula": "In2AlAs3", "space_group": "I-4m2", "property": "lattice thermal conductivity", "of": {"temperature_K": 600}, "method": {"name": "the phonons' Boltzmann equation with three-phonon, four-phonon and isotope scattering, and wave-like tunnelling between branches, on forces from r²SCAN+rVV10", "program": "The DFT code, phono3py 4.13 and FourPhonon 1.3, with our own scripts for the force constants", "known_error": "In our test of r²SCAN near 300 K on 44 crystals that are bonded in three dimensions, it lay typically 13% above single crystals' measured values and 50% above polycrystals', and one in ten was off by a factor of 2."}, "notes": ["In and Al are ordered here on sites with like surroundings, over which a real sample may mix them at random. The conductivity is the ordered model's. Scattering by disorder is left out, so the disordered alloy's may be several times lower, above all where it mixes unlike masses.", "The conductivity is a mean over directions, for the perfect lattice as it is at 0 K, whether or not that survives to this temperature.", "The force constants were fitted to the forces in 156 randomly displaced supercells, with Born charges found by perturbation theory with r²SCAN.", "The strongest bonds set the cubic forces' share, which says little of a loosely held atom.", "The carriers' medians are weighted by the heat that each mode carries, and that of the free path needn't be the product of the other two. These medians follow whichever modes still carry the heat, so more scattering can raise them.", "Branches are counted from the lowest at each wavevector.", "The phonons' mesh has 1,734 wavevectors, and a listed mode's share of the heat is that of all its equivalent wavevectors together. The modes nearest Γ also stand for the longer waves that the mesh misses, so their shares, and those of the lowest frequencies, depend on the mesh. The four-phonon rates are sampled at random, so the lifetime and share of a mode that is scattered mostly that way can be far off.", "Tunnelling between branches is in the conductivity, and is left out of the shares of the heat and of the medians.", "The grains' walls are taken to scatter every phonon. The values by axis within one grain have the bulk crystal's tunnelling.", "An element's sites are numbered in the order in which the structure lists them.", "Wavevectors q are in the reciprocal axes of the conventional cell."], "caution": "The crystal's structure or ground state is in some doubt; see the notes after the results.", "structure": {"cell": {"a": 4.196, "c": 17.837}, "sites": [["In", "4e", 0, 0, 0.3374], ["Al", "2a", 0, 0, 0], ["As", "2c", 0, 0.5, 0.25], ["As", "4f", 0, 0.5, 0.5742]], "relaxed_in": "r²SCAN+rVV10", "starting_structure": "a calculated one, made by putting other elements into a structure from the Materials Project or the Crystallography Open Database and relaxing it with the learned potential PET-OMat"}, "values": {"conductivity_W_per_m_K": 7.6, "conductivity_by_axis_W_per_m_K": {"a": 8.6, "b": 8.6, "c": 5.5}, "isotopically_pure_conductivity_W_per_m_K": 7.6, "conductivity_in_100_nm_grains_W_per_m_K": 3.7, "conductivity_by_axis_within_one_100_nm_grain_W_per_m_K": {"a": 4.3, "b": 4.3, "c": 2.4}, "frequency_below_which_heat_is_carried_in_100_nm_grains_cm-1": {"50%": 55, "90%": 131}, "percent_of_heat_by_the_lowest_three_branches_in_100_nm_grains": 55, "lattice_thermal_diffusivity_mm2_per_s": 4.9, "isochoric_heat_capacity_MJ_per_m3_K": 1.55, "heat_carriers": {"median_free_path_nm": 110, "median_speed_km_per_s": 2.3, "median_lifetime_ps": 49, "percent_of_heat_capacity_that_carries_half_the_heat": 0.76}, "frequency_below_which_heat_is_carried_cm-1": {"50%": 36, "90%": 98}, "percent_of_heat_by_frequency_cm-1": {"0 to 20": 19, "20 to 40": 35, "40 to 60": 24, "60 to 80": 7, "80 to 100": 5, "100 to 120": 3, "120 to 140": 2, "over 140": 4}, "percent_of_heat_by_branch": {"1": 28, "2": 25, "3": 21, "4": 7, "5": 5, "6": 5, "7 to 18": 9}, "modes_that_carry_the_most_heat": [{"branch": 3, "at": "q = (1/17, 0, 0)", "equivalent_wavevectors": 4, "frequency_cm-1": 23, "speed_km_per_s": 4.7, "lifetime_ps": 240, "percent_of_heat": 7.0}, {"branch": 1, "at": "q = (1/17, 0, 1/3)", "equivalent_wavevectors": 8, "frequency_cm-1": 17, "speed_km_per_s": 2.2, "lifetime_ps": 200, "percent_of_heat": 2.8}, {"branch": 3, "at": "q = (1/17, 1/17, 0)", "equivalent_wavevectors": 4, "frequency_cm-1": 30, "speed_km_per_s": 4.4, "lifetime_ps": 120, "percent_of_heat": 2.7}, {"branch": 2, "at": "q = (1/17, 0, 0)", "equivalent_wavevectors": 4, "frequency_cm-1": 13, "speed_km_per_s": 2.9, "lifetime_ps": 250, "percent_of_heat": 2.7}, {"branch": 2, "at": "q = (1/17, 0, 1/3)", "equivalent_wavevectors": 8, "frequency_cm-1": 18, "speed_km_per_s": 2.3, "lifetime_ps": 170, "percent_of_heat": 2.5}, {"branch": 1, "at": "q = (1/17, 0, 0)", "equivalent_wavevectors": 4, "frequency_cm-1": 9, "speed_km_per_s": 2.0, "lifetime_ps": 460, "percent_of_heat": 2.3}, {"branch": 1, "at": "q = (2/17, 1/17, 1/3)", "equivalent_wavevectors": 16, "frequency_cm-1": 26, "speed_km_per_s": 2.3, "lifetime_ps": 110, "percent_of_heat": 2.3}, {"branch": 2, "at": "q = (1/17, 1/17, 0)", "equivalent_wavevectors": 4, "frequency_cm-1": 18, "speed_km_per_s": 2.6, "lifetime_ps": 260, "percent_of_heat": 2.0}], "heat_capacity_weighted_anharmonic_linewidth_percent_of_frequency": 1.6, "cubic_forces_at_classical_thermal_displacements_percent_of_harmonic": 24, "four_phonon_percent_of_heat_carrying_phonons_scattering": 24, "tunnelling_percent_of_conductivity": 2}, "ground_state": {"method": "r²SCAN+rVV10", "program": "dft", "energy_above_hull_meV_per_atom": 13, "magnetic_order": "none"}, "notes_on_the_results": {"notes": ["The conductivity would be 38% higher without four-phonon scattering, and 1% lower in the relaxation-time approximation.", "Our own correction for the longest sound waves, which phono3py's mesh samples poorly, gives 12% of the conductivity.", "Tunnelling isn't calculated again for the mean values without four-phonon scattering, with one isotope of each element and in grains, but is held at 0.12 W/(m K).", "By the fitted force constants, the lowest optical mode at Γ is 52 cm⁻¹, moving the atoms mostly perpendicular to c, with 67% of its kinetic energy on In and 32% on As (17% on As1 and 15% on As2); and the lowest mode of the waves that double the cell, at q = (1/2, 0, 1/2), is 41 cm⁻¹, moving the atoms mostly perpendicular to c, with 64% of its kinetic energy on In and 36% on As (32% on As1).", "A separate calculation of its harmonic spectrum, by frozen waves, found no imaginary mode at its own wavevectors.", "The remaining notes are on the crystal's structure and ground state.", "At its size, the gap in r²SCAN+rVV10 is typically 20 to 40% too narrow, by our tests, and can be under half the real one."]}, "run_times": {"this_property": ["Drawing of randomly displaced supercells: 2 s on 4 vCPUs (Intel Xeon).", "r²SCAN+rVV10 single point, 72 runs: from 6 s (30 atoms, 2×2×2 k-mesh) to 52 s (30 atoms, 3×3×3 k-mesh) on 16 vCPUs, summing to 13 min.", "r²SCAN+rVV10 single point, 88 runs: from 14 s (18 atoms, 12 k-points) to 31 s (24 atoms, 12 k-points) on 4 vCPUs (AMD EPYC), summing to 28 min.", "r²SCAN DFPT permittivity and Born charges with their ground state (6 atoms, 144 k-points, 576-point k-mesh for the density and further k-points of its own for the field's response): 2.1 min on 4 vCPUs (AMD EPYC).", "phono3py and FourPhonon, phonon Boltzmann transport with three-phonon scattering and randomly sampled four-phonon processes, after a fit of force constants to given forces (6 atoms, 1,734 three-phonon q-points): 2.3 min on 16 vCPUs (Intel Xeon).", "Together these used 6.0 vCPU-hours."]}}